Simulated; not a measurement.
{"material": "amorphous In₄₅Sn₄₀W₁₅ oxide", "nominal_atomic_percent": {"In": 15.38, "O": 65.81, "Sn": 13.68, "W": 5.13}, "how_its_cells_were_made": "The learned potential PET-MAD-S 1.6 cooled 6 melts of about 101 atoms (starting temperature 3500 to 3800 K) at 78 to 84 K/ps, with its pressure corrected to DFT's, to 45% of their starting temperature, and then to 300 K in a few ps. VASP, in r²SCAN+rVV10 without spin, then relaxed each glass's atoms and volume at 0 K. Springs kept the hot anions from pairing. So fast a quench leaves more disorder than a real glass has, and the composition may really crystallise or unmix.", "cells": 6, "density": {"method": "The volume that VASP's r²SCAN+rVV10 gave after the learned potential's quench.", "known_error": "It was 4% from the measured density (root mean square) in 45 oxide glasses and dense films.", "g_per_cm3": 6.78}, "thermal_conductivity": {"method": "Calculated by the harmonic theory of Allen and Feldman, in r²SCAN+rVV10 without spin, by our plane-wave PAW DFT code. That relaxed each cell's atoms again at its volume, to 0.003 eV/Å, and found its force constants by perturbation theory, at 500 eV and Γ. They were interpolated to 4×4×4 wavevectors, with the long-ranged forces of the Born charges. A mode's diffusivity sums its couplings to the others by the heat flux, and we gave that sum's delta function a Gaussian's standard deviation of 1 to 1.1 meV, which is four spacings of the lower half of the modes. The modes have Bose–Einstein statistics, and the structure is frozen at every temperature. Anharmonicity, the long free paths of sound waves, any electrons' heat and a film's interfaces are left out.", "known_error": "It usually reads low, and it failed its check on films. For about 55 bulk oxide glasses at room temperature, it gave a median 0.8 of the measured value, and 0.65 to 1.1 for eight in ten. About a quarter of those were measured as diffusivities, which we multiplied by our own heat capacities. For 19 oxide and nitride films the median was 0.8 too, but that range was 0.5 to 1.6, and it predicted the changes between one laboratory's films no better than assuming none. In–Zn and In–Ga–Zn oxides read 0.45 to 0.75, and no oxide of Hf or Zr could be checked. Other temperatures are nearly unchecked, and the cold values can be much lower still, as Si₃N₄'s was at 100 K.", "numerical_tests": "In tests on three to fourteen oxide cells each, other k-points, a higher cutoff or HSE06 moved the value at 300 K by under 2%. Twice the atoms moved Al₂O₃'s by 2%, and SiO₂'s by −1 ± 8%. VASP's force constants, with our own sum, agreed within 3% in two cells.", "cautions": ["Some of these results are doubtful; see the notes after them."], "at_300_k_w_per_m_k": 0.705, "its_standard_error_over_the_cells": 0.009, "by_cell_at_300_k_w_per_m_k": {"1": 0.665, "2": 0.706, "3": 0.737, "4": 0.712, "5": 0.708, "6": 0.703}, "thermal_diffusivity_at_300_k_mm2_per_s": 0.295, "by_temperature_w_per_m_k": {"100 K": 0.398, "150 K": 0.52, "200 K": 0.605, "250 K": 0.664, "300 K": 0.705, "400 K": 0.756, "500 K": 0.785, "600 K": 0.802}, "notes_on_the_results": {"cautions": ["In cell 3, the Bragg reflections are near or over our limit for a glass, so there may be some crystalline order.", "In cell 1, some interpolated modes away from Γ are imaginary, and are left out."]}}, "minimum_thermal_conductivity": {"method": "Cahill and Pohl's formula, for comparison, with the speeds of sound from Voigt's averages of VASP's r²SCAN+rVV10 elastic constants. For those a learned potential proposed how the ions follow a strain.", "known_error": "For about 75 oxides and nitrides, the value at 300 K was a median 1.0 times the measured one, and 0.7 to 1.6 for eight in ten. Such cells' Young's moduli average about a fifth under the measured ones, so the speeds are probably a tenth low.", "longitudinal_and_transverse_speeds_km_per_s": [4.62, 2.35], "at_300_k_w_per_m_k": 0.85, "at_high_temperature_w_per_m_k": 0.93}, "thermodynamics": {"method": "Our harmonic sums over the same r²SCAN+rVV10 modes of our DFT code, at constant volume.", "known_error": "They weren't checked against measurements. They leave out anharmonicity, expansion, the glass transition and the configurational entropy.", "heat_capacity_j_per_g_k": {"100 K": 0.156, "150 K": 0.227, "200 K": 0.282, "250 K": 0.322, "300 K": 0.352, "400 K": 0.391, "500 K": 0.413, "600 K": 0.427}, "vibrational_entropy_at_300_k_j_per_k_and_mole_of_atoms": 21.0, "zero_point_energy_mev_per_atom": 67.0}, "vibrations": {"method": "Our sums over the same harmonic r²SCAN+rVV10 modes and Allen–Feldman diffusivities of our DFT code, with the cells pooled. A participation ratio is 1 where all atoms share a mode's energy equally.", "known_error": "They weren't checked against measurements. In four cells of various glasses, VASP's wavenumbers agreed within about 5 cm⁻¹ (root mean square). So small a cell describes the lowest band poorly, and overstates a localised mode's participation ratio.", "columns": ["per cent of the modes", "their mean diffusivity in mm²/s", "per cent of the conductivity at 300 K", "their mean participation ratio at Γ", "per cent of the infrared intensity at Γ, by the Born charges of every cell"], "by_wavenumber_per_cm": {"0 to 100": [11.0, 0.509, 24.8, 0.26, 1.4], "100 to 200": [20.1, 0.369, 31.6, 0.34, 6.3], "200 to 300": [16.5, 0.245, 16.1, 0.37, 11.8], "300 to 400": [12.6, 0.202, 9.0, 0.29, 16.1], "400 to 500": [12.0, 0.218, 8.0, 0.24, 21.0], "500 to 600": [10.2, 0.218, 5.8, 0.21, 14.9], "600 to 700": [8.7, 0.179, 3.3, 0.17, 12.1], "700 to 800": [4.8, 0.123, 1.0, 0.09, 7.6], "800 to 900": [2.4, 0.126, 0.4, 0.06, 6.8], "900 to 1000": [1.6, 0.022, 0.0, 0.03, 1.9], "1000 to 1100": [0.1, 0.002, 0.0, 0.02, 0.1]}}, "dielectric_response": {"method": "Perturbation theory in r²SCAN+rVV10 by our DFT code, on a shifted 2×2×2 mesh, with the ions' part from the harmonic modes at Γ. One soft mode can dominate that part in a cell, so these are medians over every cell.", "known_error": "These weren't themselves checked against measurements. In 356 oxide cells both constants were a median 2% above those of a method in VASP, whose static constant erred by about 25% against measured oxides. That one was 1.6 to 1.8 times too high for five of nine films with much La or Zr, and only 0.4 to 0.6 of the four highest measured constants, those of Nb₂O₅, SrTa₂O₆, LaLuO₃ and a bismuth borate.", "electronic_dielectric_constant": 4.29, "static_dielectric_constant": 16.1, "mean_born_charges_e": {"In": 3.45, "O": -2.1, "Sn": 4.14, "W": 5.54}}, "run_times": ["r²SCAN+rVV10 relaxation, perturbation theory with a field and Allen–Feldman sums in our DFT code, 6 runs (98 to 102 atoms): 596 to 754 s each on 16 vCPUs (AMD EPYC)."]}